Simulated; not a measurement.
{"formula": "SrGeTe3", "space_group": "P2_1/c", "property": "band gap", "method": {"name": "HSE06, without phonons or spin–orbit coupling, but for the values that name the coupling", "program": "dft", "known_error": "In our tests on 27 semiconductors to which it gave under 1 eV, HSE06 missed the measured gap by 0.2 eV on average."}, "notes": ["The change that spin–orbit coupling makes to the gap is from HSE06 made self-consistent with it.", "In our tests on 16 gaps under 4 eV, HSE06 with the coupling was 0.2 eV narrower than measured on average, and it can be 1 eV narrower in an ionic crystal."], "values": {"band_gap_eV": 0.95, "gap_type": "direct", "valence_top_at": "Γ", "conduction_bottom_at": "Γ", "least_direct_gap_eV": 0.95, "band_gap_with_spin_orbit_eV": 0.83, "least_direct_gap_with_spin_orbit_eV": 0.83}, "structure": {"cell": {"a": 8.554, "b": 11.504, "c": 8.002, "beta": 114.02}, "sites": [["Sr", "4e", 0.137, 0.0465, 0.3196], ["Ge", "4e", 0.2886, 0.6958, 0.1892], ["Te", "4e", -0.0009, 0.6973, 0.5707], ["Te", "4e", 0.2689, 0.0153, 0.7731], ["Te", "4e", 0.4594, 0.6717, 0.9785]], "relaxed_in": "r²SCAN+rVV10", "starting_structure": "a calculated one from the Open Quantum Materials Database"}, "ground_state": {"method": "r²SCAN+rVV10", "program": "dft", "energy_above_hull_meV_per_atom": 88, "band_gap_eV": 0.62, "band_gap_with_spin_orbit_eV": 0.53, "magnetic_order": "none"}, "run_times": {"this_property": ["HSE06 single point with band energies (20 atoms, 20 k-points, bands at 7 k-points): 42 s on 32 vCPUs (AMD EPYC).", "HSE06 single point (20 atoms, 8 k-points): 17 s on 32 vCPUs (Intel Xeon).", "HSE06+SOC single point (20 atoms, 8 k-points): 2.5 min on 32 vCPUs (Intel Xeon).", "Together these used 1.8 vCPU-hours."]}}